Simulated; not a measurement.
{"formula": "C10H28Cl2N2O2S2", "space_group": "P-1", "property": "band gap under pressure", "method": {"name": "r²SCAN+rVV10, from cells of slightly less and more volume with the shape and atoms relaxed, at 0 K", "program": "dft", "known_error": "In our tests of r²SCAN on nine mostly stiff crystals without moments, the gap's dE/d ln V was on average 1.0 eV from the measured one and its dE/dP 7 meV per GPa, though a soft crystal's error per GPa can be many times that."}, "notes": ["Its molecules, chains or layers are only weakly bound to one another, so the modulus, and any slope per GPa, is rough.", "The remaining notes are on the crystal's structure and ground state.", "In a crystal of molecules, the gap in r²SCAN+rVV10 was typically 35 to 45% narrower than by G₀W₀ in our tests."], "caution": "Some of these results are doubtful; see the notes after them.", "structure": {"cell": {"a": 5.778, "b": 7.952, "c": 9.388, "alpha": 90.21, "beta": 78.66, "gamma": 75.34}, "sites": [["C", "2i", 0.0743, 0.3189, 0.4511], ["C", "2i", 0.1103, 0.5519, 0.6165], ["C", "2i", 0.1182, 0.7222, -0.0006], ["C", "2i", 0.2516, 0.4039, 0.5045], ["C", "2i", 0.4197, 0.7337, 0.1822], ["H", "2i", 0.0144, 0.5001, 0.7121], ["H", "2i", -0.032, 0.7938, 0.0849], ["H", "2i", 0.0213, 0.7381, 0.4573], ["H", "2i", 0.0741, 0.7494, 0.8931], ["H", "2i", 0.0869, 0.1012, 0.3266], ["H", "2i", 0.1667, 0.5827, 0.0158], ["H", "2i", 0.234, 0.6183, 0.6532], ["H", "2i", 0.2923, 0.2143, 0.2481], ["H", "2i", 0.2518, 0.7949, 0.2603], ["H", "2i", 0.3476, 0.0899, 0.3868], ["H", "2i", 0.3552, 0.4547, 0.4116], ["H", "2i", 0.3825, 0.3064, 0.5505], ["H", "2i", 0.4278, 0.2221, 0.7931], ["H", "2i", 0.455, 0.592, 0.1784], ["O", "2i", 0.4093, 0.3092, 0.1005], ["N", "2i", 0.2098, 0.1703, 0.3456], ["S", "2i", 0.3759, 0.8058, 1.0063], ["Cl", "2i", 0.2202, 0.993, 0.6748]], "relaxed_in": "r²SCAN+rVV10", "starting_structure": "a measured one from the Crystallography Open Database"}, "values": {"gap_slope_with_pressure_meV_per_GPa": -5.9, "gap_slope_with_log_volume_eV": 0.08, "least_direct_gap_slope_with_log_volume_eV": 0.07, "hydrostatic_bulk_modulus_GPa": 13.8}, "ground_state": {"method": "r²SCAN+rVV10", "program": "dft", "energy_above_hull_meV_per_atom": 99, "band_gap_eV": 5.01, "magnetic_order": "none"}, "notes_on_the_results": {"notes": ["With 2% less and more volume (steps of 0.02 in ln V), and the shape and atoms relaxed, the pressure changes by +0.30 and −0.26 GPa, which is a bulk modulus of 13.8 GPa. Each 1% of volume changes a by 0.24%, b by 0.36% and c by 0.43%, and the angles too.", "The r²SCAN+rVV10 gap changes by −1 meV when squeezed and by +3 meV when stretched, so dE/d ln V is 0.08 eV and dE/dP is −5.9 meV per GPa. The two sides differ, so that slope is rough.", "The least direct gap changes by −1 meV when squeezed and by +2 meV when stretched, so its dE/d ln V is 0.07 eV and its dE/dP is −4.7 meV per GPa.", "A slope of under 1 eV in the volume is within the method's error, so even its sign is unsure.", "The remaining notes are on the crystal's structure and ground state.", "Its volume ends 7% smaller than in the measured structure from which it began. The calculation leaves out thermal and zero-point expansion."]}, "run_times": {"this_property": ["r²SCAN+rVV10 relaxation in a fixed cell, 11 runs (46 atoms, 96 k-points): from 24 s (5 steps) to 1.8 min (10 steps) on 16 vCPUs, summing to 13 min.", "r²SCAN+rVV10 single point with band energies, 3 runs (46 atoms, 24 k-points, bands at 79 k-points): 9 to 28 s each on 16 vCPUs, summing to 53 s.", "Together these used 3.7 vCPU-hours."]}}